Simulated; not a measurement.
{"film": "amorphous TeO₂", "guest": "In", "charge": "+3", "method": "Plane-wave PAW DFT in our DFT code, at Γ, in fixed periodic cells with one added atom of the guest. Many starts were proposed by a learned potential, and r²SCAN found every structure here, with a cutoff of 330 eV, coarse grids and a held total spin. Energies are single points at those structures, with a free spin and the program's search for lower electronic states, in r²SCAN, r²SCAN+rVV10 and PBEsol at 570 eV, and in HSE06 and DD-PBE0 at 510 eV. (The cutoffs are smooth, and the program's warnings quote their upper ends, 10% higher.) Another method may prefer another site, spin or path than r²SCAN's. DD-PBE0 is PBE0 with 1/ε∞ of exact exchange, here 0.22. A full shell with a wide gap was tested for a magnetic state only in r²SCAN. There is no spin–orbit coupling, and no thermal or zero-point term. A cell's highest filled and lowest empty Kohn–Sham levels are given where they lie at the guest, shifted for its images, which can put them outside the gap.", "cells": "The film is modelled by 6 periodic cells, with no surface, which were chosen from 8 for a low energy and a wide gap. First the learned potential PET-MAD-S 1.6 quenched them from the melt at a median rate of about 50 K/ps, with springs to keep hot anions from pairing. r²SCAN, in an earlier build of our DFT code, then aged each by keeping whichever of over 100 local disturbances lowered it, and r²SCAN+rVV10 relaxed it to zero stress. This record uses 2 of them.", "check_against_measurements": "This film and charge haven't been checked. In the method's main check, which it missed, singly charged ions' barriers in SiO₂ and As₂Se₃ were about a quarter too low. Six looser comparisons were from 56% too low to 31% too high, and four disputed or doubtful measurements were missed by factors of 2 to 9.", "known_errors": "Cells' barriers scatter by a median 21% of their mean. A missed chain leaves a barrier too high, and a missed site too low. Searched twice as hard from another seed, 11 barriers under 2.8 eV moved by a mean of 7% (37% at worst). Higher ones are usually too high: 11 moved by a mean of 12% (39% at worst), mostly downwards. The RPA, at r²SCAN's structures, differed from 113 full shells' barriers by a mean of 4%, and VASP's r²SCAN from 14 barriers by 1%. In cells four times as large, 9 barriers at charge +1 moved by a mean of 1.4%, and 3 other saddles weren't found again. Real films have rarer and deeper traps, and other defects, than a few small cells do.", "film_alone": {"atoms_in_a_cell": {"O": 68, "Te": 34}, "density_g_per_cm3": 5.61, "r²SCAN_permittivity_at_Γ_as_a_median_of_three_cells": {"static": 24.56, "optical": 4.49}, "gap_at_Γ_eV": {"r²SCAN": 3.12, "r²SCAN+rVV10": 3.09, "PBEsol": 2.74, "HSE06": 3.91, "DD-PBE0": 4.42}}, "definitions": "A cell's barrier is the highest top on the lowest chain of hops found that takes the guest from its lowest site to a site at least 10 Å away, and counts from the lowest site. The search, in r²SCAN, pulled the guest from the low sites in many directions, ran elastic bands between some of them, converged the saddles that mattered, and relaxed to both sides of each. The other methods were run only at the first site and r²SCAN's one or two highest tops, so they can miss their own highest. It's that atom's own barrier, with no field and no other defect. The charge is the whole cell's, and the barrier has no correction for its images. The film's strain energy is that of its atoms as they stand, with the guest taken away, over the untouched film. Its lasting change compares the last site with the first, each emptied and relaxed. Two of the film's atoms count as bonded up to 0.33 Å over their covalent radii's sum, unless both are Si, Ge, B or P and they share two or more N, O or C neighbours. A bond is listed as broken or made only if their distance also changes by over 0.5 Å, and a metal's contacts with metals, Si or Ge aren't listed.", "this_charge's_mean_energy_over_the_stablest_at_mid-gap_eV": {"r²SCAN": 0.0, "HSE06": 0.0}, "methods_spread_percent_of_r²SCAN's": 7, "methods_agree_on_the_cells'_order": true, "rates": {"about": "log₁₀ of the rate a second of such a move, from each method's mean barrier, with an assumed prefactor of 10¹³ a second, no field, and the film and the charge unchanged. An error of 0.2 eV is 1.5 powers of ten at 400 °C.", "100 °C": {"r²SCAN": -23.6, "r²SCAN+rVV10": -23.6, "PBEsol": -21.2, "HSE06": -23.1, "DD-PBE0": -22.9, "r²SCAN's_slowest_and_fastest_cells": [-25.3, -22.0]}, "400 °C": {"r²SCAN": -7.3, "r²SCAN+rVV10": -7.3, "PBEsol": -5.9, "HSE06": -7.0, "DD-PBE0": -6.9, "r²SCAN's_slowest_and_fastest_cells": [-8.2, -6.4]}}, "by_cell": {"cell 1": {"search": "5 paths that a learned potential proposed, 1656 pulls (615 of them drawing together atoms of the film that had lost a bond) and 18 bands met 658 sites and 107 converged saddles, in 69,753 force calls, of which the last 14,699 gained little or nothing. It had gone on from a lower site that was found after it first ended.", "r²SCAN": {"lowest_site": {"film's_bonds_changed": {"broken": {"Te–O": 29}, "made": {"Te–O": 28}}, "neighbours_Å": "O 2.12, O 2.14, O 2.15, O 2.17, O 2.22, O 2.27", "guest's_Bader_charge_e": 2.0, "cell's_moment_μB": 0, "film's_strain_energy_eV": 4.13, "atoms_within_3.6_Å_of_the_guest_xyz": "O 1.20 -0.18 1.74; O 1.58 1.39 -0.41; O -0.66 -0.36 -2.02; O -1.18 1.75 0.51; O -1.64 -0.66 1.34; O 0.27 -2.22 -0.38; Te -2.48 0.99 1.71; Te -0.81 -2.36 -1.97; Te 3.30 0.77 0.05; Te 0.36 -0.47 3.40; O -0.82 1.13 3.29"}, "highest_top": {"distance_from_the_lowest_site_Å": 3.4, "film's_bonds_changed_since_then": {"broken": {"Te–O": 8}, "made": {"Te–O": 6}}, "neighbours_Å": "O 2.05, O 2.07, O 2.14, O 2.18, Te 2.86", "guest's_Bader_charge_e": 1.88, "cell's_moment_μB": 0, "lowest_empty_level": {"over_the_film's_valence_edge_eV": 2.44, "share_on_the_guest": 0.24}, "film's_strain_energy_eV": 3.72, "atoms_within_3.6_Å_of_the_guest_xyz": "O -0.65 -1.41 -1.34; O -1.36 1.35 -0.77; O 0.52 -0.70 1.95; O 1.83 -1.16 -0.21; Te 1.08 2.40 1.11; O -2.26 -0.02 2.09; Te 2.28 -1.38 1.61; Te -3.15 -0.66 -0.33; O 2.90 0.70 1.27; Te 0.37 -3.01 -1.42; O 1.82 2.79 -0.60; O -1.38 -2.48 2.00"}, "hops": [{"top_eV": 2.14, "top_is": "the highest point of a pull or a band, as no saddle converged", "neighbours_at_the_top_Å": "O 2.03, O 2.05, O 2.12, O 2.31, O 2.38", "next_site_eV": 1.23, "neighbours_there_Å": "O 2.03, O 2.09, O 2.10, O 2.20, O 2.27", "guest_moves_Å": 2.2, "film's_largest_move_Å": 1.9, "lesser_sites_passed": 4}, {"neighbours_at_the_top_Å": "O 2.05, O 2.07, O 2.14, O 2.18, Te 2.86", "next_site_eV": 2.38, "neighbours_there_Å": "O 2.07, O 2.10, O 2.11, O 2.17, O 2.27", "guest_moves_Å": 3.4, "film's_largest_move_Å": 1.6, "lesser_sites_passed": 3}, {"top_eV": 2.58, "neighbours_at_the_top_Å": "O 2.07, O 2.09, O 2.12, O 2.35, O 2.46, Te 3.00", "next_site_eV": 2.23, "neighbours_there_Å": "O 2.09, O 2.09, O 2.13, O 2.28, O 2.29, Te 2.80", "guest_moves_Å": 1.4, "film's_largest_move_Å": 1.0}, {"top_eV": 2.53, "neighbours_at_the_top_Å": "O 2.05, O 2.05, O 2.05, O 2.43, Te 3.06", "next_site_eV": 1.78, "neighbours_there_Å": "O 2.08, O 2.08, O 2.13, O 2.20, O 2.23, O 2.27", "guest_moves_Å": 3.4, "film's_largest_move_Å": 1.2, "lesser_sites_passed": 2}, {"top_eV": 2.16, "neighbours_at_the_top_Å": "O 2.06, O 2.08, O 2.13, O 2.26, O 2.26, O 2.29", "next_site_eV": 1.61, "neighbours_there_Å": "O 2.10, O 2.10, O 2.18, O 2.24, O 2.27, O 2.29, O 2.57", "guest_moves_Å": 1.4, "film's_largest_move_Å": 2.2, "lesser_sites_passed": 1}, {"top_eV": 2.0, "neighbours_at_the_top_Å": "O 2.04, O 2.08, O 2.08, O 2.30, O 2.40, O 2.60", "next_site_eV": 1.51, "neighbours_there_Å": "O 2.05, O 2.10, O 2.11, O 2.15, O 2.22", "guest_moves_Å": 2.0, "film's_largest_move_Å": 0.7, "lesser_sites_passed": 1}], "film's_bonds_changed_at_the_end": {"broken": {"Te–O": 10}, "made": {"Te–O": 8}}, "lasting_change_in_the_film_eV": -0.54}}, "cell 2": {"search": "5 paths that a learned potential proposed, 322 pulls (118 of them drawing together atoms of the film that had lost a bond) and 10 bands met 172 sites and 29 converged saddles, in 14,846 force calls, of which the last 3,827 gained little or nothing.", "r²SCAN": {"lowest_site": {"film's_bonds_changed": {"broken": {"Te–O": 3}, "made": {"Te–O": 2}}, "neighbours_Å": "O 2.10, O 2.17, O 2.18, O 2.20, O 2.21, O 2.27", "guest's_Bader_charge_e": 2.01, "cell's_moment_μB": 0, "film's_strain_energy_eV": 4.56, "atoms_within_3.6_Å_of_the_guest_xyz": "O -1.54 1.05 0.97; O -0.81 1.15 -1.66; O 0.17 -1.41 -1.65; O -0.35 -1.77 1.26; O 1.58 1.52 0.25; O 1.98 -1.04 0.41; Te 3.24 0.64 0.15; Te 1.34 -2.27 2.02; Te 0.26 2.61 -2.23; Te 1.87 -2.13 -2.00; Te -2.53 2.40 0.07"}, "highest_top": {"distance_from_the_lowest_site_Å": 2.5, "film's_bonds_changed_since_then": {"broken": {"Te–O": 8}, "made": {"Te–O": 4, "Te–Te": 1}}, "neighbours_Å": "O 1.99, O 2.01, O 2.04, O 2.24, O 2.65", "guest's_Bader_charge_e": 1.93, "cell's_moment_μB": 0, "film's_strain_energy_eV": 6.79}, "hops": [{"top_eV": 2.17, "neighbours_at_the_top_Å": "O 2.05, O 2.08, O 2.09, O 2.15, Te 3.36", "next_site_eV": 0.62, "neighbours_there_Å": "O 2.06, O 2.09, O 2.12, O 2.16, O 2.20", "guest_moves_Å": 0.5, "film's_largest_move_Å": 3.1}, {"top_eV": 1.8, "neighbours_at_the_top_Å": "O 2.04, O 2.09, O 2.14, O 2.21, O 2.62", "next_site_eV": 1.24, "neighbours_there_Å": "O 2.09, O 2.15, O 2.21, O 2.26, O 2.27, O 2.36", "guest_moves_Å": 2.2, "film's_largest_move_Å": 1.7, "lesser_sites_passed": 3}, {"top_eV": 1.77, "neighbours_at_the_top_Å": "O 2.08, O 2.11, O 2.13, O 2.18, O 2.43", "next_site_eV": 0.42, "neighbours_there_Å": "O 2.07, O 2.08, O 2.12, O 2.14, O 2.22", "guest_moves_Å": 2.2, "film's_largest_move_Å": 2.0, "lesser_sites_passed": 6}, {"top_eV": 2.59, "neighbours_at_the_top_Å": "O 1.99, O 2.01, O 2.04, O 2.24, O 2.65", "next_site_eV": 0.77, "neighbours_there_Å": "O 2.11, O 2.12, O 2.13, O 2.19, O 2.23, O 2.51, O 2.64", "guest_moves_Å": 3.5, "film's_largest_move_Å": 1.9, "lesser_sites_passed": 3}, {"top_eV": 1.5, "neighbours_at_the_top_Å": "O 2.03, O 2.07, O 2.12, O 2.12, Te 3.19", "next_site_eV": 0.67, "neighbours_there_Å": "O 2.09, O 2.12, O 2.17, O 2.17, O 2.19, O 2.20", "guest_moves_Å": 2.7, "film's_largest_move_Å": 1.7, "lesser_sites_passed": 6}, {"top_eV": 2.3, "neighbours_at_the_top_Å": "O 2.06, O 2.10, O 2.13, O 2.16, O 2.23, O 2.53", "next_site_eV": 0.63, "neighbours_there_Å": "O 2.10, O 2.12, O 2.14, O 2.17, O 2.18, O 2.29", "guest_moves_Å": 5.7, "film's_largest_move_Å": 1.4, "lesser_sites_passed": 10}], "film's_bonds_changed_at_the_end": {"broken": {"Te–O": 11}, "made": {"Te–O": 9}}, "lasting_change_in_the_film_eV": -1.05}}}, "run_times": ["further relaxations at one charge, in r²SCAN at the searches' cutoff, in our DFT code, 2 runs (103 atoms): 79 to 84 s each on one H100.", "a stretch of the search for hops, in r²SCAN at the searches' cutoff, in our DFT code, 7 runs (103 atoms): 348 to 4,211 s each on one H100.", "bands that could complete a lower chain, in r²SCAN at the searches' cutoff, in our DFT code (103 atoms): 35 s on one H100.", "relaxations of the film with the guest taken out, in r²SCAN at the searches' cutoff, in our DFT code, 3 runs (102 atoms): 454 to 876 s each on 4 vCPUs (AMD EPYC 9755).", "single points in r²SCAN, with the search for lower states, in our DFT code, 9 runs (102 to 103 atoms): 65 to 542 s each on 8 vCPUs (AMD EPYC 9755).", "searches for saddles and their ends with a learned potential, and not DFT, 4 runs (103 atoms): 259 to 454 s each on one shared H100.", "saddles from proposed paths, in r²SCAN at the searches' cutoff, in our DFT code, 2 runs (103 atoms): 124 to 160 s each on one H100.", "single points in r²SCAN, then r²SCAN+rVV10, then PBEsol, with the search for lower states, in our DFT code, 4 runs (103 atoms): 105 to 142 s each on 8 vCPUs (AMD EPYC 9755).", "single points in HSE06, then DD-PBE0, with the search for lower states, in our DFT code, 4 runs (103 atoms): 15 to 22 s each on one H100."]}